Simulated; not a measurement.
{"formula": "Y2NiGe6", "space_group": "Amm2", "property": "plasma frequency and Fermi velocity", "method": {"name": "r²SCAN", "program": "The DFT code and BoltzTraP2 26.3.1", "known_error": "In our tests on 28 metals, its plasma frequencies missed the measured ones by 13% in the median and were mostly too high, most of all in the magnets Fe and FeSn, at 1.7 and 2.6 times the measured."}, "notes": ["BoltzTraP2 interpolated the bands from 570 irreducible k-points. The sums over the Fermi surface are at 300 K, without spin–orbit coupling. The plasma frequency is Drude's, unscreened. All electrons are taken to have one mean free path λ, which isn't calculated. Correlations that make electrons heavier are left out."], "structure": {"cell": {"a": 4.046, "b": 3.974, "c": 21.409}, "sites": [["Y", "2a", 0, 0, 0], ["Y", "2a", 0, 0, 0.3341], ["Ni", "2b", 0.5, 0, 0.5576], ["Ge", "2a", 0, 0, 0.6133], ["Ge", "2a", 0, 0, 0.7285], ["Ge", "2b", 0.5, 0, 0.1139], ["Ge", "2b", 0.5, 0, 0.2298], ["Ge", "2b", 0.5, 0, 0.4506], ["Ge", "2b", 0.5, 0, 0.878]], "relaxed_in": "r²SCAN", "starting_structure": "a calculated one from the Materials Project"}, "values": {"plasma_frequency_eV": 4.06, "rms_fermi_velocity_1e5_m_per_s": 7.49, "resistivity_times_mean_free_path_1e-16_ohm_m2": 24.0, "lowest_plasma_frequency_eV": 2.28, "highest_plasma_frequency_eV": 5.0, "resistivity_times_mean_free_path_along_best_axis_1e-16_ohm_m2": 16.1, "resistivity_times_mean_free_path_along_worst_axis_1e-16_ohm_m2": 61.5}, "ground_state": {"method": "r²SCAN", "program": "dft", "energy_above_hull_meV_per_atom": 24, "magnetic_order": "none"}, "notes_on_the_results": {"notes": ["The plasma frequency is 5.00 eV along b, 4.40 along a and 2.28 along c, with a root mean square of 4.06. On their own k-mesh, these sums have 0.22 states per eV and atom at the Fermi level.", "The resistivity times λ is 16.1 × 10⁻¹⁶ Ω m² along b, 21.3 along a and 61.5 along c, with a harmonic mean of 24.0."]}, "run_times": {"this_property": ["r²SCAN single point with band energies, 5 runs (9 atoms, 280 k-points): from 12 s (bands at 96 k-points) to 36 s (bands at 570 k-points) on 16 vCPUs (AMD EPYC), summing to 1.7 min.", "BoltzTraP2, band interpolation and Boltzmann transport, 3 runs (9 atoms, 4 bands): from 5 s (239 irreducible k-points) to 7 s (570 irreducible k-points) on 4 vCPUs (AMD EPYC), summing to 18 s.", "Together these used 28 vCPU-minutes."]}}